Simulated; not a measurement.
{"formula": "Pb10O4(BO3)3I3", "space_group": "Cc", "property": "effective masses", "method": {"name": "r²SCAN without spin–orbit coupling or phonons, as the bare bands' conductivity masses, averaged over each edge's carriers at 300 K", "program": "The DFT code and BoltzTraP2 26.3.1"}, "notes": ["A carrier's mass is the harmonic mean over directions.", "The distance to the next band is the least at one k-point, among the states within 0.1 eV of the edge.", "Spin–orbit coupling on its heavy atoms can change the masses markedly.", "Coordinates of k are in the reciprocal axes of the conventional cell.", "The remaining notes are on the crystal's structure and ground state.", "The gap in r²SCAN is typically 20 to 30% too narrow, by our tests.", "With spin–orbit coupling a gap in r²SCAN is usually too narrow, so it needn't be nearer the real one than the gap without."], "caution": "Some of these results are doubtful; see the notes after them.", "structure": {"cell": {"a": 16.91, "b": 9.132, "c": 17.2, "beta": 115.8}, "sites": [["Pb", "4a", 0, 0.0266, 0], ["Pb", "4a", 0.0603, 0.4706, 0.7936], ["Pb", "4a", 0.112, 0.3203, 0.598], ["Pb", "4a", 0.1708, 0.0317, 0.8902], ["Pb", "4a", 0.183, 0.2535, 0.2318], ["Pb", "4a", 0.2559, 0.3537, 0.4518], ["Pb", "4a", 0.2971, 0.3353, 0.829], ["Pb", "4a", 0.3696, 0.2508, 0.0576], ["Pb", "4a", 0.388, 0.0422, 0.4056], ["Pb", "4a", 0.4342, 0.3377, 0.6867], ["B", "4a", 0.0276, 0.2526, 0.3884], ["B", "4a", 0.0812, 0.0854, 0.7088], ["B", "4a", 0.4743, 0.0881, 0.592], ["O", "4a", 0.0159, 0.3611, 0.1768], ["O", "4a", 0.0361, 0.2088, 0.4692], ["O", "4a", 0.0362, 0.1281, 0.6232], ["O", "4a", 0.0733, 0.0568, 0.2333], ["O", "4a", 0.0945, 0.3234, 0.3798], ["O", "4a", 0.1344, 0.182, 0.7697], ["O", "4a", 0.1969, 0.4644, 0.3169], ["O", "4a", 0.2539, 0.1524, 0.3647], ["O", "4a", 0.3045, 0.1418, 0.927], ["O", "4a", 0.3659, 0.442, 0.9638], ["O", "4a", 0.4248, 0.1816, 0.5272], ["O", "4a", 0.4499, 0.2751, 0.8181], ["O", "4a", 0.483, 0.0575, 0.0737], ["I", "4a", 0.1544, 0.353, 0.0073], ["I", "4a", 0.273, 0.048, 0.638], ["I", "4a", 0.3992, 0.35, 0.2862]], "relaxed_in": "r²SCAN", "starting_structure": "a measured one from the Crystallography Open Database"}, "values": {"electron_mass_mₑ": 0.5, "electron_masses_by_direction_mₑ": {"at 13° from the normal to the bc plane": 0.67, "across that direction": 0.45}, "electron_density_of_states_mass_mₑ": 0.49, "effective_density_of_conduction_states_at_300_K_per_cm3": 8.7e+18, "conduction_bottom_at": "Γ", "distance_to_the_next_conduction_band_eV": 0.37, "hole_mass_mₑ": 7.1, "hole_masses_by_direction_mₑ": {"along b": 3.6, "along a": 8.0, "normal to the ab plane": 47}, "hole_density_of_states_mass_mₑ": 7.9, "effective_density_of_valence_states_at_300_K_per_cm3": 5.6e+20, "valence_top_at": "zone-boundary point k = (0.5, 0.5, 0)", "distance_to_the_next_valence_band_eV": 0.0}, "ground_state": {"method": "r²SCAN", "program": "dft", "energy_above_hull_meV_per_atom": 4, "magnetic_order": "none"}, "notes_on_the_results": {"notes": ["The remaining notes are on the crystal's structure and ground state.", "The ground state's band edges weren't searched for again with spin–orbit coupling, so its gap with that may be too wide."], "on_the_method": {"known_error": "We have no test on bands as narrow as its holes', whose masses depend strongly on the functional, and whose real carriers often hop as small polarons."}}, "run_times": {"this_property": ["r²SCAN single point with band energies, 6 runs (58 atoms, 15 k-points): from 57 s (bands at 24 k-points) to 17 min (bands at 320 k-points) on 16 vCPUs, summing to 45 min.", "BoltzTraP2, band interpolation and Boltzmann transport (58 atoms, 14 bands, 381 irreducible k-points): 9 s on 4 vCPUs (AMD EPYC).", "Together these used 12 vCPU-hours."]}}